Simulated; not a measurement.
{"material": "Zr on CdS(000-1)", "family": "semiconductors under one contact", "design": {"semiconductor": "CdS", "face": "(000-1)", "contact": "Zr"}, "name": "Zr on CdS(000-1)", "semiconductor": "CdS", "semiconductor_face": "(000-1)", "contact": "Zr", "contact_structure": "hcp", "contact_space_group": "P6_3/mmc", "spin": "none, so any magnetic order is left out", "terminating_element": null, "segregated_element": null, "method": "Periodic cells of alternating semiconductor and contact, each with two interfaces and its own orientation of the contact, which takes the strain. The learned potential PET-MAD chose each cell's endings and arrangement. Our DFT code then relaxed all but the semiconductor's middle in r²SCAN (PAW, 480 eV). A barrier joins r²SCAN's Fermi level to the bulk's HSE06 band edges through the electrostatic potential in that middle, with spin–orbit coupling in the valence edge. It is the named face's, and the interface energy is the mean of that face's and the opposite one's. The interface energy is against the bulk semiconductor and the strained contact, whose strain energy is the learned potential's, at the chemical potentials given, which are in the middle of any range that is left free, and against the pure element for any added atoms. That with no reservoir has each cell at the potentials that favour it least, of those that the two crystals allow. A relaxation has settled once its forces are under 0.12 eV/Å and the next step promises under 0.03 eV, or once they are under 0.35 eV/Å and two steps have gained under 0.03 eV.", "check_against_measurements": {"summary": "The calculated electron barriers were compared with 84 published values, for cleanly laid metals and a few silicides on 16 semiconductors, and their difference between two semiconductors under one contact was 0.42 eV off (root mean square), or 0.38 eV without two partly finished cases. Diamond, SiC, GaN and ZnO were then set aside, as their barriers had been 0.6 to 1.2 eV off in separate checks of changing the contact, and on the other eleven it was 0.30 eV off, against 0.58 eV for predicting none, with barriers that were 0.16 eV too low on average, and nearly 0.4 eV on ZnS, ZnTe and CdTe. The difference between two contacts on one III–V crystal was worse than predicting none, and so was that between two nitrides or other such compounds on Si or Ge. On Ge, counting a later comparison, six of the seven contacts that were calculated under 0.35 eV measure 0.49 to 0.60. The ordered alloys, InAs, GaSb, AlSb, AlP, BP, BAs, BeTe, CdSe, the polar faces of CdS, compound contacts on any of these but Si and Ge, hole barriers, interface energies and the effect of changing the face are unchecked.", "properties": {"electron barrier": {"bar": "missed, with an error in a change of 0.42 eV, against a bar of 0.40 and 1.50 for predicting no change, once two partly finished cases are counted", "least_change_taken_as_resolved": "0.45 eV"}}, "failed": {"a barrier's change between two contacts on one III–V crystal": "an error in a change of 0.22 eV, against a bar of 0.40 and 0.17 for predicting no change", "a barrier's change between two nitrides or other such compounds on Si or Ge": "an error in a change of 0.36 eV, against a bar of 0.40 and 0.26 for predicting no change"}}, "notes": ["on this polar face the barrier is rough, as the potential's slope in the semiconductor's middle is followed in a straight line to the face", "every interface is clean and at 0 K; the search lets the outer 3 to 4 Å of each crystal mix, which for a reactive metal can take up most or all of the contact, as that may be only 11 Å thick", "the search is short and can miss the lowest arrangement, and the barriers have no image lowering or band bending", "the k-mesh is shifted to leave out the zone's centre, so states at a band's very edge aren't sampled; a negative barrier means that the Fermi level lies in the band, and its size is rough", "VASP supplied the band edges' small steps from the k-mesh to the true extrema, and the spin–orbit shift", "the search could add or remove outer atoms, so the element that meets the contact needn't be the one that usually ends this face"], "caution": "Some of these results are doubtful; see the notes after them.", "electron_barrier_eV": -0.45, "hole_barrier_eV": 2.62, "hse06_band_gap_eV": 2.16, "interface_energy_J_per_m2": -2.0, "interface_energy_with_no_reservoir_J_per_m2": -1.25, "values_are": "means over the cells", "cells_without_a_result": 0, "barrier_standard_error_eV": 0.14, "barrier_standard_error_is": "from the 0.14 eV by which such a contact's cells usually scatter", "chemical_potentials_against_the_elements_eV": {"Cd": -0.81, "S": -0.81, "Zr": 0.0}, "cells": [{"contact_face": "(0001)", "contact_strains_percent": [-2.8, -2.8], "area_angstrom2": 60.2, "formula": "Cd28S35Zr46", "electron_barrier_eV": -0.45, "hole_barrier_eV": 2.62, "interface_energy_J_per_m2": -2.0, "rough_electron_barrier_at_the_opposite_face_eV": 1.03, "k_mesh": [4, 4, 1], "largest_force_eV_per_angstrom": 0.092, "relaxation_settled": true, "thickest_mixed_layer_angstrom": 3.3, "contact_atoms": 46, "contact_atoms_over_3.6_angstrom_from_the_semiconductors": 21, "structure_from_the_learned_potential": {"lattice_angstrom": [[8.341, 0.0, 0.0], [4.17, 7.223, 0.0], [-0.659, 1.868, 42.298]], "species": ["Zr", "Zr", "Zr", "Zr", "Zr", "Zr", "Zr", "S", "S", "S", "S", "Zr", "Zr", "Zr", "Zr", "S", "S", "Cd", "Cd", "S", "Cd", "Cd", "S", "S", "S", "Cd", "Cd", "Cd", "Cd", "S", "S", "S", "S", "Cd", "Cd", "Cd", "Cd", "S", "S", "S", "S", "Cd", "Cd", "Cd", "Cd", "S", "S", "S", "S", "Cd", "Cd", "Cd", "Cd", "S", "S", "S", "S", "Cd", "Cd", "Cd", "Cd", "S", "S", "S", "S", "Cd", "Cd", "Zr", "Cd", "Zr", "S", "S", "S", "Zr", "Zr", "Zr", "Zr", "Zr", "Cd", "S", "S", "Zr", "Zr", "Zr", "Zr", "Zr", "Zr", "Zr", "Zr", "Zr", "Zr", "Zr", "Zr", "Zr", "Zr", "Zr", "Zr", "Zr", "Zr", "Zr", "Zr", "Zr", "Zr", "Zr", "Zr", "Zr", "Zr", "Zr", "Zr"], "cartesian_positions_angstrom": [[8.245, 3.079, -15.23], [2.328, 1.088, -15.05], [5.748, 5.246, -15.089], [5.243, 2.213, -14.902], [11.707, 7.187, -14.829], [2.714, 4.19, -14.877], [8.709, 6.218, -14.926], [7.221, 1.874, -13.15], [3.388, 2.525, -13.045], [10.293, 5.82, -12.821], [6.763, 6.504, -12.926], [7.813, 4.257, -12.299], [1.132, 1.285, -12.195], [5.07, 0.876, -12.129], [4.43, 5.236, -12.214], [5.713, 3.458, -10.988], [9.447, 3.27, -10.775], [8.417, -0.044, -9.506], [4.203, 0.127, -9.234], [4.102, 4.897, -8.047], [6.234, 3.559, -8.413], [10.356, 3.547, -8.335], [6.373, 1.079, -8.104], [8.272, 4.98, -8.008], [2.074, 1.054, -8.062], [6.256, 1.204, -5.5], [8.341, 4.816, -5.5], [2.085, 1.204, -5.5], [4.17, 4.816, -5.5], [0.0, 0.0, -4.666], [10.426, 3.612, -4.666], [8.341, 7.223, -4.666], [6.256, 3.612, -4.666], [0.0, 0.0, -2.112], [10.426, 3.612, -2.112], [8.341, 7.223, -2.112], [6.256, 3.612, -2.112], [6.256, 1.204, -1.277], [8.341, 4.816, -1.277], [2.085, 1.204, -1.277], [4.17, 4.816, -1.277], [6.256, 1.204, 1.277], [8.341, 4.816, 1.277], [2.085, 1.204, 1.277], [4.17, 4.816, 1.277], [0.0, 0.0, 2.112], [10.426, 3.612, 2.112], [8.341, 7.223, 2.112], [6.256, 3.612, 2.112], [0.0, 0.0, 4.666], [10.426, 3.612, 4.666], [8.341, 7.223, 4.666], [6.256, 3.612, 4.666], [6.256, 1.204, 5.5], [8.341, 4.816, 5.5], [2.085, 1.204, 5.5], [4.17, 4.816, 5.5], [4.208, 4.85, 7.99], [2.074, 1.196, 8.026], [6.1, 1.184, 8.026], [8.364, 4.928, 8.029], [2.132, 3.605, 8.796], [6.284, 3.588, 8.799], [8.252, 0.027, 8.909], [4.076, 0.05, 9.166], [3.611, 3.458, 10.978], [7.635, 3.608, 10.963], [12.197, 6.839, 11.416], [9.738, 5.118, 11.738], [3.898, 0.479, 11.838], [5.909, 5.448, 11.898], [6.283, 1.41, 12.026], [1.507, 1.384, 12.108], [5.41, 3.356, 13.544], [2.515, 3.097, 13.841], [8.075, 1.926, 13.899], [10.319, 6.895, 14.052], [5.918, 6.863, 14.053], [8.17, 4.825, 14.274], [3.957, 1.069, 14.517], [3.926, 5.265, 14.76], [5.296, 2.124, 16.544], [7.731, 0.106, 16.624], [2.158, 1.326, 16.616], [8.61, 6.497, 16.712], [5.747, 5.179, 16.731], [2.614, 4.406, 16.786], [8.108, 3.241, 16.821], [6.272, 3.615, 19.379], [9.22, 4.674, 19.357], [3.907, 5.693, 19.355], [5.735, 0.528, 19.278], [6.851, 6.744, 19.314], [8.687, 1.585, 19.363], [3.347, 2.571, 19.254], [5.71, 5.349, 21.986], [8.695, 6.4, 21.936], [7.48, 0.173, 21.985], [5.104, 2.214, 21.953], [2.117, 1.24, 21.948], [8.065, 3.282, 21.989], [2.76, 4.28, 21.914], [6.292, 3.59, 24.674], [9.324, 4.667, 24.517], [3.889, 5.658, 24.68], [5.707, 0.503, 24.749], [6.892, 6.745, 24.585], [8.658, 1.592, 24.674], [3.343, 2.588, 24.644]]}, "structure_relaxed_in_r2scan": {"lattice_angstrom": [[8.341, 0.0, 0.0], [4.17, 7.223, 0.0], [-0.761, 1.81, 42.271]], "species": ["Zr", "Zr", "Zr", "Zr", "Zr", "Zr", "Zr", "S", "S", "S", "S", "Zr", "Zr", "Zr", "Zr", "S", "S", "Cd", "Cd", "S", "Cd", "Cd", "S", "S", "S", "Cd", "Cd", "Cd", "Cd", "S", "S", "S", "S", "Cd", "Cd", "Cd", "Cd", "S", "S", "S", "S", "Cd", "Cd", "Cd", "Cd", "S", "S", "S", "S", "Cd", "Cd", "Cd", "Cd", "S", "S", "S", "S", "Cd", "Cd", "Cd", "Cd", "S", "S", "S", "S", "Cd", "Cd", "Zr", "Cd", "Zr", "S", "S", "S", "Zr", "Zr", "Zr", "Zr", "Zr", "Cd", "S", "S", "Zr", "Zr", "Zr", "Zr", "Zr", "Zr", "Zr", "Zr", "Zr", "Zr", "Zr", "Zr", "Zr", "Zr", "Zr", "Zr", "Zr", "Zr", "Zr", "Zr", "Zr", "Zr", "Zr", "Zr", "Zr", "Zr", "Zr", "Zr"], "cartesian_positions_angstrom": [[8.241, 3.106, -15.253], [2.394, 1.077, -15.059], [5.735, 5.261, -15.087], [5.269, 2.213, -14.881], [11.702, 7.189, -14.88], [2.678, 4.174, -14.871], [8.694, 6.194, -14.98], [7.227, 1.85, -13.166], [3.387, 2.53, -13.058], [10.347, 5.857, -12.884], [6.788, 6.518, -12.992], [7.772, 4.256, -12.306], [1.157, 1.293, -12.237], [5.032, 0.856, -12.176], [4.425, 5.269, -12.204], [5.713, 3.483, -10.997], [9.42, 3.278, -10.801], [8.42, -0.035, -9.48], [4.196, 0.13, -9.284], [4.112, 4.883, -8.036], [6.254, 3.543, -8.412], [10.352, 3.546, -8.358], [6.372, 1.074, -8.076], [8.281, 4.976, -7.993], [2.075, 1.065, -8.039], [6.256, 1.204, -5.5], [8.341, 4.816, -5.5], [2.085, 1.204, -5.5], [4.17, 4.816, -5.5], [0.0, 0.0, -4.666], [10.426, 3.612, -4.666], [8.341, 7.223, -4.666], [6.256, 3.612, -4.666], [0.0, 0.0, -2.112], [10.426, 3.612, -2.112], [8.341, 7.223, -2.112], [6.256, 3.612, -2.112], [6.256, 1.204, -1.277], [8.341, 4.816, -1.277], [2.085, 1.204, -1.277], [4.17, 4.816, -1.277], [6.256, 1.204, 1.277], [8.341, 4.816, 1.277], [2.085, 1.204, 1.277], [4.17, 4.816, 1.277], [0.0, 0.0, 2.112], [10.426, 3.612, 2.112], [8.341, 7.223, 2.112], [6.256, 3.612, 2.112], [0.0, 0.0, 4.666], [10.426, 3.612, 4.666], [8.341, 7.223, 4.666], [6.256, 3.612, 4.666], [6.256, 1.204, 5.5], [8.341, 4.816, 5.5], [2.085, 1.204, 5.5], [4.17, 4.816, 5.5], [4.205, 4.858, 8.002], [2.073, 1.208, 8.033], [6.1, 1.195, 8.038], [8.37, 4.9, 8.051], [2.147, 3.609, 8.809], [6.277, 3.595, 8.81], [8.253, 0.046, 8.916], [4.076, 0.051, 9.136], [3.614, 3.497, 11.049], [7.652, 3.614, 11.032], [12.211, 6.826, 11.43], [9.75, 5.148, 11.794], [3.892, 0.404, 11.815], [5.939, 5.472, 11.921], [6.261, 1.388, 12.032], [1.518, 1.382, 12.13], [5.422, 3.327, 13.555], [2.498, 3.108, 13.857], [8.068, 1.931, 13.934], [10.324, 6.927, 14.094], [5.884, 6.869, 14.067], [8.159, 4.837, 14.236], [3.954, 1.062, 14.552], [3.908, 5.248, 14.747], [5.318, 2.12, 16.565], [7.736, 0.127, 16.679], [2.149, 1.313, 16.612], [8.598, 6.474, 16.721], [5.764, 5.17, 16.731], [2.615, 4.436, 16.815], [8.113, 3.257, 16.786], [6.297, 3.598, 19.372], [9.21, 4.659, 19.367], [3.921, 5.696, 19.38], [5.752, 0.514, 19.264], [6.857, 6.733, 19.248], [8.697, 1.58, 19.359], [3.38, 2.544, 19.193], [5.709, 5.349, 21.98], [8.692, 6.426, 21.959], [7.484, 0.17, 22.022], [5.104, 2.226, 21.96], [2.125, 1.269, 21.952], [8.039, 3.271, 22.026], [2.769, 4.276, 21.937], [6.293, 3.616, 24.619], [9.336, 4.674, 24.538], [3.892, 5.622, 24.721], [5.735, 0.497, 24.701], [6.872, 6.747, 24.531], [8.658, 1.603, 24.668], [3.346, 2.555, 24.625]]}}], "notes_on_the_results": {"notes": ["in cell 1 the two interfaces together are rich in the semiconductor's anions, as the search could choose among a face's endings and add atoms; a real contact with fewer to draw on could have another barrier", "at electron barriers under 0.18 eV the Fermi level is inside r²SCAN's own conduction band, whose electrons may hold the barrier up", "in its cell the two crystals have mixed, so the interface isn't abrupt: the barrier there is that of the mixed layer found, and not of the contact's own crystal and face, and the interface energy includes the heat of that reaction, as far as this thin cell and short search let it go", "the search could add or remove atoms at the chemical potentials given, as if from a reservoir, and the interface energy includes what that gained; had the two crystals been their only source, with pure elements left over, the same cells would give −1.25 J/m², or less if those elements reacted in turn", "the calculated gap is 0.2 to 0.4 eV narrower than the measured one"]}, "run_times": ["structure search with the learned potential PET-MAD, 2 runs (109 to 173 atoms): 524 to 1,083 s each on 16 vCPUs (AMD EPYC).", "r²SCAN relaxation in our DFT code (109 atoms): 247 s on 16 vCPUs (AMD EPYC).", "r²SCAN single point in our DFT code (109 atoms): 1,035 s on 16 vCPUs (AMD EPYC)."]}